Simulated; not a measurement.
{"film": "amorphous InGaZnO₄", "defect": "one added H", "method": "Plane-wave PAW DFT in VASP 6.6.1, with the potentials In_d, Ga_d_GW, Zn, O and H, at 450 eV, in a periodic amorphous cell of about 72 metal atoms, made self-consistent at the one k-point (¼, ¼, ¼). Each run begins with a rough one in PBEsol, which in a charged cell gives a BRMIX warning, as it starts from neutral atoms. Every run is a single point at a structure that r²SCAN relaxed in our DFT code, in a cell that a learned potential had quenched. A defect's structure is a minimum from a search about one site. It needn't be the lowest there, nor its charge the stable one. The cell has one defect for about 100 O, and a uniform background cancels any charge. Its O are matched to the perfect film's by the least movement, which also names any vacant site, and a distance from the defect is from the nearest of that site and its H. r²SCAN and LAK are meta-GGAs, and HSE06 is a screened hybrid. A shift is a core electron's binding energy, as XPS sees it, less its element's mean in the perfect cell. An initial-state shift has no hole, and is that of the depth of r²SCAN's 1s level, for the metals too. A shift with the hole comes from the cost in total energy of taking an electron from one atom's O 1s, In 3d, Ga 2p or Zn 2p shell and out of the cell, while the valence electrons relax, without spin, and the atoms and the other core electrons are held. That cost less the 1s level's depth is set against its mean over eight O, or two atoms of that metal, drawn at random from the perfect cell, and the difference is added to the initial-state shift. A defect's cell is aligned with the perfect one on the levels of the half of the atoms that lie furthest from the defect. The atoms described are any hydroxyl's O, the nearest metal to any H on metal and, where electrons are trapped, the nearby metal or pair of metals whose spheres gain most s electrons in r²SCAN. Beside an H, those must also match the metals that hold the electrons in our DFT code. If that leaves no O or no metal, the most changed one is added, which is that within 4 Å whose 1s level the defect moves most, up or down. In, Ga and Zn count as bonded to O within 2.65, 2.35 and 2.5 Å, and to H within 2.45, 2.2 and 2.25, and H to O within 1.3.", "film's_making": "The film is modelled by 8 cubic, periodic and stoichiometric cells of 168 atoms, with no surface and no hydrogen of their own. A learned potential cooled each from a melt, at 10 K/ps from 1,900 to 700 K, at no pressure. r²SCAN relaxed the cells to zero pressure, though a cube keeps a shear stress of about 1 GPa, and aged them: it put a vacancy (neutral, and +2) or a proton at each O, or a hydride beside each metal atom, relaxed, undid that and relaxed again, and kept any form that was over 0.04 eV lower with no O–O or metal–metal bond. A wider search can still find lower ones. A sputtered or ALD film isn't made so, and its structure may differ.", "known_errors": "An initial-state shift can have the wrong sign beside a defect: in our first 450 or so defects, r²SCAN's hole added 0.4 to 1.0 eV at a hydroxyl, and took 0.3 to 1.0 eV from a metal with trapped electrons, 0.2 ± 0.1 from a hydride's metal and 0.1 ± 0.2 from an O beside a vacancy. Beside a charged defect that was alone, with no free carriers, the shifts would be roughly 0.2 eV higher for each positive charge and lower for each negative one, which can be 100% of them, and that isn't added. The few drawn atoms leave the zero of the shifts with a hole unsure by about 0.04 eV, or 8% of a shift of 0.5 eV. In five defects' cells, a cutoff of 600 eV or four k-points moved r²SCAN's shifts by at most 0.01 eV, or 2% of their mean size. Between gases, such shifts were within about 5% of those of PySCF with all electrons, though each metal had only two or three gases. No larger cell was tried, and no second code has repeated a film.", "lab_check": "Against hydroxyls' measured O 1s shifts in eight crystalline hydroxides and oxyhydroxides, r²SCAN's were 14% (0.16 eV) off on average, mostly too small, which passes our bar of 25%. LAK's and HSE06's were 12% off. In amorphous InGaZnO₄, ZnGa₂O₄ and ZnAl₂O₄, seven separations of O 1s from a metal's line, less the same in that metal's own oxide, were 92% (0.23 eV) off in r²SCAN, which misses that bar, though the sources themselves scatter by 0.1 to 0.3 eV. The shifts of metal–metal bonds in GaSe and InSe had the right sign and were 33% too small, but are too few for a test. No shift at a vacancy or a hydride was checked.", "series": "XPS shifts: added H atoms in amorphous InGaZnO₄", "cell": {"name": "cell 4, site 102", "atoms_with_no_defect": "In24 Ga24 Zn24 O96", "side_Å": 12.96, "film's_density_g/cm³": 5.84}, "charge": "+1", "hydrogen_is": "a hydroxyl", "atoms_within_4_Å_of_the_defect_or_described_below,_by_their_numbers_in_this_cell,_xyz_in_Å": "H 168: 0.00 0.00 0.00; O 127: -0.23 0.56 0.82; O 156: -0.08 -0.64 -1.41; In 9: -1.77 -1.06 1.33; Ga 46: 0.91 0.67 -2.20; Zn 49: 0.95 0.18 2.31; In 14: -0.51 2.45 -0.17; O 72: 1.66 1.83 -0.99; O 88: -2.73 0.15 -0.14; O 119: -0.71 1.79 -2.21; In 1: -2.10 0.01 -2.13; O 87: -1.35 -2.70 0.21; O 102: 2.73 -0.31 1.49; O 116: -0.39 -1.13 2.90; In 2: -0.15 -2.71 -1.63; Zn 52: 3.07 0.84 -0.03; O 89: 1.54 -3.03 -0.41; O 104: 3.21 -0.39 -1.67; O 100: 0.40 3.57 1.20", "atoms": [{"line": "O 1s of atom 127", "is": "a hydroxyl's O", "neighbours_(and_how_many_O_each_metal_has)": "Zn at 1.94 Å (4 O), In at 2.15 Å (5 O), In at 2.30 Å (5 O); H at 1.016 Å", "from_the_defect_Å": 1.02, "in_the_perfect_film": "Zn at 1.85 Å (4 O), In at 2.01 Å (5 O), In at 2.08 Å (5 O)", "moved_from_there_Å": 0.52, "initial-state_shift_in_r²SCAN_eV": 0.92, "of_which_the_change_from_the_perfect_film_eV": 1.7, "shift_with_the_hole_eV": {"r²SCAN": 1.45, "LAK": 1.53, "HSE06": 1.47}}, {"line": "In 3d of atom 9", "is": "the most changed metal within 4 Å", "neighbours": "O at 2.03, 2.10, 2.13, 2.13 and 2.30 Å; nearest metal Ga at 2.89 Å", "from_the_defect_Å": 2.46, "in_the_perfect_film": "O at 2.05, 2.08, 2.14, 2.14 and 2.21 Å; nearest metal Ga at 2.93 Å", "moved_from_there_Å": 0.24, "initial-state_shift_in_r²SCAN_eV": 0.21, "of_which_the_change_from_the_perfect_film_eV": 0.62, "shift_with_the_hole_eV": {"r²SCAN": 0.24, "LAK": 0.24, "HSE06": 0.27}}], "other_atoms_within_4_Å": {"columns": "the atom (and its neighbours), its distance from the defect in Å, its initial-state shift in r²SCAN, and the change in that from the perfect film, in eV", "rows": ["O 156 (In2Ga) 1.55 0.10 0.44", "Ga 46 (4 O) 2.47 0.31 0.25", "Zn 49 (4 O) 2.50 0.46 0.52", "In 14 (5 O) 2.50 0.51 0.58", "O 72 (InGaZn2) 2.66 0.28 0.15", "O 88 (In2Ga) 2.74 -0.08 0.28", "O 119 (In3Ga) 2.93 0.39 0.19", "In 1 (6 O) 3.00 0.23 0.26", "O 87 (In3) 3.03 -0.53 0.18", "O 102 (Ga2Zn2) 3.13 0.70 0.10", "O 116 (In2Zn2) 3.14 0.56 0.49", "In 2 (6 O) 3.16 -0.26 0.10", "Zn 52 (4 O) 3.18 0.16 0.12", "O 89 (InZn2) 3.43 -0.52 0.04", "O 104 (GaZn2) 3.64 0.48 0.12", "O 100 (InZn2) 3.79 -0.46 0.30"]}, "initial-state_shifts_in_r²SCAN_of_the_cell's_95_O_other_than_a_hydroxyl's": {"mean_change_from_the_perfect_film_of_the_10_within_4_Å_eV": 0.23, "greatest_eV": {"here": 1.19, "at_the_same_sites_in_the_perfect_film": 1.13}, "number_over_+0.8_eV": {"here": 2, "at_the_same_sites_in_the_perfect_film": 1}}, "rough_addition_to_the_shifts_beside_the_defect_if_it_were_alone,_with_no_background_or_free_carriers,_as_a_point_charge_in_the_film's_calculated_static_permittivity_eV": 0.2, "mean_seconds_for_one_hole_on_16_vCPUs,_with_the_last_two_starting_from_r²SCAN's_orbitals": {"the start in PBEsol": 301, "r²SCAN": 542, "LAK": 622, "HSE06": 2741}, "run_times": ["r²SCAN ground state, with core levels and field gradients, in VASP, 2 runs (168 to 169 atoms): 968 to 1,881 s each on 16 vCPUs (Intel Xeon).", "single points with a core hole in r²SCAN, then LAK, then HSE06, in VASP, 2 runs (169 atoms): 2,466 to 5,948 s each on 16 vCPUs (Intel Xeon).", "LAK ground state, with core levels and field gradients, in VASP (169 atoms): 1,138 s on 16 vCPUs (AMD EPYC).", "HSE06 ground state, with core levels and field gradients, in VASP (169 atoms): 2,921 s on 16 vCPUs (Intel Xeon)."]}